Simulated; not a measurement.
{"formula": "CaNiRu", "space_group": "Imma", "property": "electric field gradients and quadrupole couplings", "method": {"name": "r²SCAN", "program": "our DFT code", "known_error": "In our tests on 74 crystals, none a known magnet or with a U, 83 quadrupole couplings lay typically 10% from the measured ones, but small ones can be far off, and in four salts with nearly degenerate d orbitals Fe's Mössbauer splittings were mostly 1.6 to 3 times too large."}, "notes": ["The gradients are for atoms at rest. Vzz is the tensor's principal value of largest size. A coupling is the size of eQVzz/h, for the isotope's tabulated quadrupole moment Q (Stone, IAEA, INDC(NDS)-0833, 2021).", "The gradient at Ni is less sure than the known error says. In our repeats of gradients over 0.3 × 10²¹ V/m² that passed our other checks, our DFT code's and VASP's sizes differed by over a quarter at 17 of 48 sites of Ni and 12 of 44 of Ir, against 4% of all others.", "The gradients are those of the magnetic state, whose order, uneven filling of the orbitals or slight distortion can give a site a gradient or an asymmetry that the structure's symmetry forbids. Where it makes a site's atoms differ, the largest is given. An NQR line leaves out the hyperfine field of that order, which would split it."], "caution": "Some of these results are doubtful; see the notes after them.", "values": {"sites": {"Ca": {"Vzz_1e21_V_per_m2": -1.34, "asymmetry": 0.3, "Vzz_axis": "along b", "isotope": "43Ca", "quadrupole_coupling_size_MHz": 1.33, "highest_NQR_line_MHz": 0.282}, "Ni": {"Vzz_1e21_V_per_m2": -4.23, "asymmetry": 0.7, "isotope": "61Ni", "quadrupole_coupling_size_MHz": 16.6, "highest_NQR_line_MHz": 8.95}, "Ru": {"Vzz_1e21_V_per_m2": 10.6, "asymmetry": 0.16, "isotope": "101Ru", "quadrupole_coupling_size_MHz": 117, "highest_NQR_line_MHz": 35.0}}}, "structure": {"cell": {"a": 4.941, "b": 5.317, "c": 7.553}, "sites": [["Ca", "4e", 0, 0.25, 0.6213], ["Ni", "4a", 0, 0, 0], ["Ru", "4c", 0.25, 0.25, 0.25]], "relaxed_in": "r²SCAN", "starting_structure": "a calculated one from the Alexandria database"}, "ground_state": {"method": "r²SCAN", "program": "our DFT code", "energy_above_hull_meV_per_atom": 36, "magnetic_order": "ferromagnetic", "kind_of_order_is_decided_in_this_method": false}, "notes_on_the_results": {"notes": ["At Ni and Ru, a coarser mesh of k-points may change the gradient by up to a quarter, or by 0.04 × 10²¹ V/m² where it is small.", "The remaining notes are on the crystal's structure and ground state.", "The magnetic order is undecided, since the lowest states are too close to rank with confidence. DFT often gives a metal weak moments that the real one lacks, so this one's may not be real."]}, "run_times": {"this_property": ["Our DFT code, r²SCAN single point with electric field gradients, 2 runs (6 atoms, spin-polarised): 43 s (2,000 k-points) and 88 s (4,320 k-points) on 16 vCPUs (AMD EPYC)."]}}